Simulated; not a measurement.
{"formula": "Ru2Ge3", "space_group": "P-4c2", "property": "the gap in a hybrid made for molecules, with unscreened exchange at long range", "method": {"name": "a long-range corrected hybrid, starting from the crystal as relaxed in r²SCAN", "program": "dft", "settings": {"hybrid": "CAM-B3LYP"}, "run_in": "CAM-B3LYP", "as_run": ["The DFT code calculated the crystal as relaxed in r²SCAN, with no atom moved, in CAM-B3LYP, which has 19% exact exchange at short range and 65% at long range, with parameters fitted to molecules."], "in_general": "CAM-B3LYP (Yanai et al., 2004) and LC-ωPBE (Vydrov and Scuseria, 2006) lack a crystal's screening. Spin–orbit coupling and zero-point motion are left out. Allowing for those, in our tests CAM-B3LYP's gaps were 1 to 3 eV too wide in semiconductors and main-group oxides, and LC-ωPBE's 4 to 5, reaching 5 and 7 with partly filled d shells. CAM-B3LYP was within about 1 eV in alkali halides and alkaline-earth fluorides. The DFT code gives the levels and the moments. Our own scripts find the band edges, taking levels between the k-mesh's points from a like hybrid of shorter range."}, "notes": ["The DFT code calculated the crystal as relaxed in r²SCAN, with no atom moved, in CAM-B3LYP, which has 19% exact exchange at short range and 65% at long range, with parameters fitted to molecules."], "structure": {"cell": {"a": 5.736, "c": 9.278}, "sites": [["Ru", "2a", 0, 0, 0.25], ["Ru", "2d", 0.5, 0.5, 0], ["Ru", "4i", 0, 0.5, 0.1233], ["Ge", "4e", 0.3265, 0.3265, 0.25], ["Ge", "8j", 0.1517, 0.2823, 0.9143]], "relaxed_in": "r²SCAN", "starting_structure": "a calculated one from the Materials Project"}, "values": {"band_gap_by_CAM-B3LYP_in_eV": 3.06}, "notes_on_the_results": {"notes": ["Band gap (CAM-B3LYP): 3.06 eV, direct, at Γ. The conduction bands are as low at a point near k = (0, 0, 0.15), to within 0.01 eV. r²SCAN's own gap is 0.46 eV, and direct. Here k is in the reciprocal axes of the conventional cell."]}, "run_times": {"this_calculation": ["CAM-B3LYP single point (20 atoms, 75 k-points): 2.5 min on 16 vCPUs (AMD EPYC).", "The DFT code, double-range-separated hybrid single point with band energies (20 atoms, 75 k-points, bands at 4 k-points): 3.0 min on 16 vCPUs (AMD EPYC).", "Together these used 88 vCPU-minutes."]}}